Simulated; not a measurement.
{"series": "Core levels of the products of the adsorption of the hydrides of Ge, As, Se and Br on bare Cu(111)", "what_changes": "the element", "about": "These values are gathered from the members' own records, and the series may have further members that aren't given here. A pair of members is compared in the methods that have both. The methods disagree on it if two put it in opposite orders, each by more than any stated margin, and it's otherwise too close to tell if one is within that margin. Signs are counted likewise. A percentage is null where the mean size is within the margin. Agreement between methods doesn't show that they're right.", "quantities": [{"quantity": "shift of the named atom's line from the free molecule's, in eV", "methods_and_checks": ["Plane-wave PAW DFT in VASP 6.6.1, as the difference of total energies with and without a core hole, corrected on a surface for the hole's periodic images. Each functional takes the same structure, which r²SCAN+rVV10 in our DFT code relaxed, mostly from a learned potential's proposal. Each element's binding energies are tied to one measured line, so the functionals' agreement on their size shows little, and it's their changes between members that test them. The runs have a frozen core, and on our test molecules r²SCAN's 2p shifts of Al, Si, P and S were on average 6 to 7% larger than all-electron PySCF's, by up to 0.6 eV, and some metals' were off by as large a share or more. A small shift whose initial- and final-state parts nearly cancel can be off by a larger one. A member with unlike atoms of an element gives the sort that its note names. Unless the quantity names an element, that atom can be of another element from one member to the next, as the one that binds comes first. Outside metals each face has its own zero, its vacuum level, so a change of binding energy between faces includes that of their potentials, and spectra wouldn't show it as it stands. Members can differ in their site and coverage, and their own records have the known errors."], "members": [{"member": "GeH4", "note": "3d5/2 of Ge in GeH3, bonded to 3 H, and to 3 Cu of the surface; counted from free GeH4's Ge bonded to 4 H; its sort is unchecked against measurements", "r²SCAN": -2.71, "RPBE": -2.85, "PBEsol": -2.59}, {"member": "HBr", "note": "3d5/2 of Br, bonded to 3 Cu of the surface; counted from free HBr's Br bonded to H", "r²SCAN": -3.79, "RPBE": -3.92, "PBEsol": -3.65}], "agreement": {"margin": 0.1, "all methods": {"on_each_member's_sign": {"agree": 2, "disagree": 0}, "on_each_pair's_order": {"agree": 1, "disagree": 0}}, "RPBE against r²SCAN": {"on_each_member's_sign": {"agree": 2, "disagree": 0}, "on_each_pair's_order": {"agree": 1, "disagree": 0}, "mean_difference": -0.135, "mean_absolute_difference_as_percent_of_the_mean_size": 4.2, "mean_absolute_difference_in_changes_between_members_as_percent_of_their_mean_size": 0.9}, "PBEsol against r²SCAN": {"on_each_member's_sign": {"agree": 2, "disagree": 0}, "on_each_pair's_order": {"agree": 1, "disagree": 0}, "mean_difference": 0.13, "mean_absolute_difference_as_percent_of_the_mean_size": 4.0, "mean_absolute_difference_in_changes_between_members_as_percent_of_their_mean_size": 1.9}}}, {"quantity": "shift from the substrate's own line, of a surface atom that the species has changed, in eV", "methods_and_checks": ["Plane-wave PAW DFT in VASP 6.6.1, as the difference of total energies with and without a core hole, corrected on a surface for the hole's periodic images. Each functional takes the same structure, which r²SCAN+rVV10 in our DFT code relaxed, mostly from a learned potential's proposal. Each element's binding energies are tied to one measured line, so the functionals' agreement on their size shows little, and it's their changes between members that test them. The runs have a frozen core, and on our test molecules r²SCAN's 2p shifts of Al, Si, P and S were on average 6 to 7% larger than all-electron PySCF's, by up to 0.6 eV, and some metals' were off by as large a share or more. A small shift whose initial- and final-state parts nearly cancel can be off by a larger one. A member with unlike atoms of an element gives the sort that its note names. Unless the quantity names an element, that atom can be of another element from one member to the next, as the one that binds comes first. Outside metals each face has its own zero, its vacuum level, so a change of binding energy between faces includes that of their potentials, and spectra wouldn't show it as it stands. Members can differ in their site and coverage, and their own records have the known errors."], "members": [{"member": "GeH4", "note": "2p3/2 of surface Cu bonded to 9 Cu, and to Ge of the species; its sort is unchecked against measurements", "r²SCAN": -0.1, "RPBE": -0.09, "PBEsol": -0.1}, {"member": "HBr", "note": "2p3/2 of surface Cu bonded to 9 Cu, and to Br of the species", "r²SCAN": -0.19, "RPBE": -0.2, "PBEsol": -0.2}], "agreement": {"margin": 0.1, "all methods": {"on_each_member's_sign": {"agree": 1, "disagree": 0, "too_close_to_tell": 1}, "on_each_pair's_order": {"agree": 0, "disagree": 0, "too_close_to_tell": 1}}, "RPBE against r²SCAN": {"on_each_member's_sign": {"agree": 1, "disagree": 0, "too_close_to_tell": 1}, "on_each_pair's_order": {"agree": 0, "disagree": 0, "too_close_to_tell": 1}, "mean_difference": 0.0, "mean_absolute_difference_as_percent_of_the_mean_size": 6.9, "mean_absolute_difference_in_changes_between_members_as_percent_of_their_mean_size": null}, "PBEsol against r²SCAN": {"on_each_member's_sign": {"agree": 1, "disagree": 0, "too_close_to_tell": 1}, "on_each_pair's_order": {"agree": 0, "disagree": 0, "too_close_to_tell": 1}, "mean_difference": -0.005, "mean_absolute_difference_as_percent_of_the_mean_size": 3.4, "mean_absolute_difference_in_changes_between_members_as_percent_of_their_mean_size": null}}}]}